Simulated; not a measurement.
{"formula": "CaLaAuGe", "space_group": "F-43m", "property": "orbital make-up of the electronic states", "method": {"name": "r²SCAN, with Löwdin's projections of the states", "program": "our DFT code", "known_error": "In our tests on 61 crystals, our DFT code and VASP agreed within 0.05 eV on a centre and 1 point on a share nine times in ten, but another choice of orbitals often changes a share by 10 to 60% of itself, and typically moves a centre by 0.1 eV, or by 0.3 for an early metal's d and 0.7 for a metal's p."}, "notes": ["Our DFT code projects the states on free atoms' orbitals, made orthogonal by Löwdin's method, and our own script averages over energy, so counts and shares are approximate.", "A shell's centre is the mean energy of the middle 80% of its filled states, over all its element's atoms, and its marks are the means around their 10% and 90% points. Its count includes its share of the bonds, so a formally empty shell has one too.", "Energies are from the Fermi level, and states are counted down to −12 eV, or −17 for La 5d, Ge 4s and Ge 4p. A shell may have gaps between its marks, so its centre is a mean and needn't be a level. Weight in a distant band can pull a mark far out, and the centre too.", "Densities of states are of both spins, and are converged to about 5%, except beside narrow peaks and in dips. Those at the Fermi level are averaged over about 0.1 eV, so beside a steep edge they take in its tail.", "The rest of the states lies in shells that aren't named, such as most elements' outer s, or in no orbital, as between the atoms. Most metals' empty p shells aren't projected on, so their neighbours' counts and shares take in part of that weight.", "The empty d shell of Ca is projected on for the shares, and not for the counts.", "The d shells of Ca and La are wide enough to take in part of the neighbours' states, so their weight in the filled states and at the Fermi level can be too high.", "The f shell of La is empty in the free atom, so its count is mixed in from other states, and its weight in the filled states and at the Fermi level depends much on the projection.", "These states are calculated without spin–orbit coupling, which would split Au 5d."], "caution": "The crystal's structure or ground state is in some doubt; see the notes after the results.", "structure": {"cell": {"a": 7.409}, "sites": [["Ca", "4a", 0, 0, 0], ["La", "4b", 0.5, 0.5, 0.5], ["Au", "4c", 0.25, 0.25, 0.25], ["Ge", "4d", 0.75, 0.75, 0.75]], "relaxed_in": "r²SCAN", "starting_structure": "a calculated one from the Alexandria database"}, "values": {"filled_shells": {"La 5d": {"electrons_per_atom": 2.3, "centre_eV": -2.75, "lower_mark_eV": -6.4, "upper_mark_eV": -0.9}, "La 4f": {"electrons_per_atom": 0.2, "centre_eV": -1.78, "lower_mark_eV": -4.9, "upper_mark_eV": -0.3}, "Au 5d": {"electrons_per_atom": 9.7, "centre_eV": -4.82, "lower_mark_eV": -5.0, "upper_mark_eV": -4.4}, "Ge 4s": {"electrons_per_atom": 1.5, "centre_eV": -8.13, "lower_mark_eV": -8.5, "upper_mark_eV": -5.9}, "Ge 4p": {"electrons_per_atom": 3.4, "centre_eV": -1.69, "lower_mark_eV": -4.0, "upper_mark_eV": -0.7}}, "states_at_the_fermi_level_per_eV_per_atom": 0.11, "mean_states_per_eV_per_atom_in_ranges_from_the_fermi_level": {"−1.5 to 0 eV": 0.49, "−0.3 to 0 eV": 0.13, "0 to 0.3 eV": 0.24, "0 to 1.5 eV": 0.87}, "shares_at_the_fermi_level_percent": {"La 5d": 34, "Ge 4p": 21, "Ca 3d": 12, "La 4f": 10, "Ge 4s": 3, "Au 5d": 2, "the rest": 17}, "states_at_the_fermi_level_per_eV_per_atom_of_its_element": {"Ca 3d": 0.052, "La 5d": 0.14, "La 4f": 0.043, "Au 5d": 0.008, "Ge 4s": 0.015, "Ge 4p": 0.092}}, "ground_state": {"method": "r²SCAN", "program": "our DFT code", "energy_above_hull_meV_per_atom": 54, "magnetic_order": "none"}, "notes_on_the_results": {"notes": ["Within 1.5 eV of the Fermi level the density of states, per eV and atom and averaged over about 0.1 eV, is highest (1.94) at the upper end of that range. Within 1.5 eV of the Fermi level it is lowest (0.063) at −0.05 eV.", "The remaining notes are on the crystal's structure and ground state.", "The ground state's bands, in r²SCAN, touch or overlap only slightly, and that functional can close a real gap."]}, "run_times": {"this_property": ["Our DFT code, r²SCAN single point with density of states, 2 runs (4 atoms, 8×8×8 k-mesh, 15×15×15 k-mesh for the density of states): 19 s each on 4 vCPUs (AMD EPYC).", "Of these, the runs added for the analysis of the shells (methods run: r²SCAN) used 76 vCPU-seconds.", "Of these, the runs added for the analysis of the Fermi level (methods run: r²SCAN) used 76 vCPU-seconds.", "A calculation may also rest on runs that weren't added for it."]}}